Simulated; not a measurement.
{"formula": "FeNb2O6", "space_group": "Pbcn", "property": "phonon spectrum", "method": {"name": "harmonic phonons by finite displacements in r²SCAN+U", "program": "Our DFT code for the forces and phonopy 4.13 for the interpolation, with our own scripts for the force constants and sums", "known_error": "In our tests of r²SCAN, 11 of 136 crystals with a measured structure had an imaginary mode, and in 7 crystals whose lowest mode was at 20i to 73i cm⁻¹, VASP's lay within 9 cm⁻¹ of it."}, "notes": ["The force constants are from frozen waves at 8 distinct wavevectors, on a superlattice that is at least 10 Å across.", "The LO–TO splitting is from Born charges and ε∞ found by perturbation theory in our DFT code with PBEsol+U, on the crystal as relaxed in PBEsol+U, with a U of 3.5 eV on Fe, so the longitudinal modes and the highest frequency are less sure than the rest.", "The zone's boundary is listed only where a wave doubles the cell.", "The dispersion's lines are in the reciprocal axes of the conventional cell, and run from Γ up to the wave that doubles the primitive cell. A point with * is interpolated, which is least sure for the lowest branches, and can make a real mode imaginary. At ζ = 0 the longitudinal modes have their shift for that direction. Only the lowest and the highest modes are listed, and … stands for the rest.", "A negative frequency is an imaginary one.", "Wavevectors q are in the reciprocal axes of the conventional cell.", "The remaining notes are on the crystal's structure and ground state.", "In our tests on oxides, the gap in r²SCAN with a U missed measured ones by 0.5 eV on average, and was about as often too wide as too narrow.", "r²SCAN+U can choose the wrong magnetic order, or give one to a crystal that really has none."], "caution": "Some of these results are doubtful; see the notes after them.", "values": {"has_imaginary_modes": null, "most_imaginary_frequency_cm-1": null, "most_imaginary_at": null, "highest_frequency_cm-1": null, "optical_frequencies_at_gamma_cm-1": null, "frequencies_at_zone_boundary_cm-1": null, "dispersion_cm-1": null, "density_of_states": null, "mean_frequency_cm-1": null, "zero_point_energy_meV_per_atom": null, "vibrational_entropy_J_per_K_mol_atoms": null, "isochoric_heat_capacity_J_per_K_mol_atoms": null}, "structure": {"cell": {"a": 14.284, "b": 5.765, "c": 5.051}, "sites": [["Fe", "4c", 0, 0.168, 0.25], ["Nb", "8d", 0.1607, 0.3171, 0.7453], ["O", "8d", 0.0807, 0.1155, 0.8985], ["O", "8d", 0.0966, 0.3987, 0.4234], ["O", "8d", 0.2444, 0.3736, 0.0724]], "relaxed_in": "r²SCAN+U (U = 2.5 eV on Fe)", "starting_structure": "a measured one from the Crystallography Open Database"}, "ground_state": {"method": "r²SCAN+U", "program": "our DFT code", "energy_above_hull_meV_per_atom": 0, "magnetic_order": "antiferromagnetic", "kind_of_order_is_decided_in_this_method": false}, "notes_on_the_results": {"notes": ["There are imaginary modes at 8 of the 8 wavevectors that were calculated. The lowest calculated mode is 739i cm⁻¹ at Γ. It has 92% of its kinetic energy on O. O moves furthest. So the crystal, as calculated, would distort at 0 K. But the noise in the force constants is put at 0.27 eV/Å², far above the usual. With a Hubbard U that can mean that the slightest shifts rearrange the electrons, so that the forces aren't proportional to them. The size of that frequency then means little.", "The optical frequencies at Γ are without the shift of the longitudinal modes, which takes none above the highest.", "The sums over the modes don't count as values, since they need every mode to be real. With every imaginary mode, which is 3.4% of all, taken as a real one of the same size, the sums over the zone give a mean frequency of 368 cm⁻¹, a zero-point energy of 68.4 meV per atom, and at 298 K an entropy of 18.7 and a heat capacity of 18.9 J/(K·mol of atoms).", "With a Hubbard U, so large an imaginary mode, beside unusually noisy force constants, probably means that the electrons' calculated state is itself unstable, or nearly so, to an order of charges or orbitals that its cell or symmetry leaves out. It then doesn't show that the real crystal distorts. So none of its frequencies counts as a value.", "The forces are those of its calculated antiferromagnetic order at 0 K.", "The remaining notes are on the crystal's structure and ground state.", "The magnetic order is undecided, since the lowest states are too close to rank with confidence.", "The gap depends on the order: in r²SCAN+U and on the same k-points, another state, with a net moment of 4.0 μB per formula unit, has a gap that is 0.11 eV narrower."]}, "run_times": {"this_property": ["Our DFT code, r²SCAN+U single point, 127 runs (spin-polarised): from 45 s (36 atoms, 64 k-points) to 34 min (72 atoms, 32 k-points) on 16 vCPUs, summing to 24 h.", "Our DFT code, PBEsol+U single point, 2 runs (36 atoms, 24 k-points, spin-polarised): 26 to 29 s each on 4 vCPUs (AMD EPYC).", "Our DFT code, PBEsol+U single point (36 atoms, 100 k-points, spin-polarised): 35 s on 16 vCPUs (AMD EPYC).", "Our DFT code, PBEsol+U search for the lowest filling of the orbitals (36 atoms, 9 k-points, spin-polarised, light settings): 6.2 min on 4 vCPUs (AMD EPYC).", "Our DFT code, PBEsol+U relaxation (36 atoms, 24 k-points, spin-polarised, 6 steps): 33 s on 16 vCPUs (AMD EPYC).", "Our DFT code, PBEsol+U single point with band energies, 2 runs (36 atoms, 100 k-points, spin-polarised): 35 s (bands at 20 k-points) and 56 s (bands at 59 k-points) on 16 vCPUs (AMD EPYC).", "Our DFT code, PBEsol+U DFPT permittivity and Born charges with their ground state (36 atoms, 40 k-points, 160-point k-mesh for the field's response in a reduced basis, spin-polarised): 17 min on 16 vCPUs (AMD EPYC).", "phonopy, phonon spectrum and thermal properties from given force constants (36 atoms): 9 s on 4 vCPUs (AMD EPYC).", "phonopy, phonon density of states from given force constants (36 atoms): 4 s on 4 vCPUs (AMD EPYC).", "phonopy, phonon dispersion from given force constants (36 atoms): 3 s on 4 vCPUs (AMD EPYC).", "Together these used 386 vCPU-hours."]}}